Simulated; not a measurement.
{"formula": "Ba7Al13", "space_group": "P-3m1", "property": "optical response and colour of a metal", "method": {"name": "r²SCAN", "program": "dft", "known_error": "In our tests on 21 metals, its reflectance near 633 nm missed the measured one by 4 percentage points in the median, but by 19 to 28 in copper, TiN and AuAl₂, and in an earlier test by 38 in VN."}, "notes": ["The spectrum is that of independent particles, without local fields or spin–orbit coupling. The free electrons' damping isn't calculated, but taken as 0.1 eV. The transitions between bands are smeared by 0.1 eV, and their lifetimes, which would smooth peaks and dips, are left out.", "A reflectance is a flat surface's at normal incidence, and the colour is that of its mirror reflection in daylight. They and ε are means over polarisations. The film is free-standing and has that mean ε, and the sunlight is AM1.5G. The sphere is far smaller than the wavelength, and a value for a range is a mean over photon energy. The dip is the lowest clear local minimum from 390 to 750 nm, and its place is only rough.", "The lowest plasmon is taken as the first energy at which ε₁ rises through zero with an ε₂ under 2, or under 5 if that zero is sharp. The strongest peak of energy loss can lie far higher. Over 8 eV ε₁ often grazes zero, so the plasmon can be many eV wide, and another zero could have counted. Its energy hasn't been tested against measurement."], "structure": {"cell": {"a": 6.039, "c": 17.274}, "sites": [["Ba", "1a", 0, 0, 0], ["Ba", "2c", 0, 0, 0.3929], ["Ba", "2d", "1/3", "2/3", 0.1084], ["Ba", "2d", "1/3", "2/3", 0.322], ["Al", "2d", "1/3", "2/3", 0.6538], ["Al", "2d", "1/3", "2/3", 0.9009], ["Al", "3f", 0.5, 0, 0.5], ["Al", "6i", 0.1616, 0.8384, 0.784]], "relaxed_in": "r²SCAN", "starting_structure": "a calculated one from the Materials Project"}, "values": {"unscreened_plasma_energy_of_free_electrons_eV": 2.99, "least_unscreened_plasma_energy_over_polarisations_eV": 1.44, "polarisation_of_plasmon_and_onset": "across c", "lowest_plasmon_eV": 10.82, "interband_onset_eV": null, "reflectance_percent": {"450 nm": 56, "550 nm": 56, "633 nm": 54, "650 nm": 54}, "permittivity_at_633_nm": {"ε1": 0.29, "ε2": 20}, "dip_in_reflectance": {"wavelength_nm": 620, "reflectance_percent": 53}, "interband_ε2": {"0.5 eV": 57, "0.75 eV": 49, "1 eV": 37, "1.25 eV": 34, "1.5 eV": 25, "2 eV": 20, "3 eV": 14, "5 eV": 4.4}, "colour_CIELAB": {"L*": 79, "a*": -2, "b*": -1, "C*": 2}, "sunlight_absorbed_by_an_opaque_piece_percent": 41, "daylight_through_a_10_nm_film_percent": 21, "width_of_hyperbolic_range_eV": 0.0, "absorption_of_a_small_sphere_in_water_um2_per_um3": {"400 to 700 nm": 15, "700 to 1350 nm": 5.2}, "mean_interband_ε2_from_800_to_2500_nm": 39}, "ground_state": {"method": "r²SCAN", "program": "dft", "energy_above_hull_meV_per_atom": 30, "magnetic_order": "none"}, "notes_on_the_results": {"notes": ["The free electrons' plasma energy is 2.99 eV (3.5 across c and 1.4 along c). The plasmon is given for light polarised across c, where the crystal conducts best. That polarisation's ε₁ first rises through zero at 1.16 eV, but with an ε₂ of 34 that is too damped to count as a plasmon. The lowest zero that is sharp, or has little loss, is the plasmon at 10.82 eV.", "For light polarised across c, the ε₂ of the transitions between bands is already over 1 at 0.3 eV, the lowest energy that is looked at, so no onset is given. A clear window, in which it stays under 1 just above the plasmon, is looked for only where the plasmon lies under 5 eV.", "At 633 nm, by axis, ε is −1.3 + 19i across c and 3.4 + 22i along c.", "The absorption of a small sphere of it in water has no strong, clear peak between 0.5 and 5 eV, but rises to 111 μm² per μm³ by 5 eV. The sphere's plasmon needs ε₁ near −3.5 and a small ε₂.", "From 0.3 eV, the lowest energy that is looked at, to 1.15 eV, ε₁ is negative for one polarisation and positive for another, and that is the widest of several such stretches. But to count as hyperbolic it has to be larger in size than ε₂ in both, and no such range is 0.05 eV wide. Within that stretch it comes nearest at 0.30 eV, where ε is −60 + 110i across c and 55 + 52i along c."]}, "run_times": {"this_property": ["r²SCAN single point with independent-particle optics (20 atoms, 144 k-points, 184 empty bands): 18 min on 16 vCPUs (Intel Xeon)."]}}